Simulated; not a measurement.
{"formula": "TlNdS2", "space_group": "R-3m", "property": "lattice thermal conductivity", "of": {"temperature_K": 300}, "method": {"name": "the phonons' Boltzmann equation with three-phonon, four-phonon and isotope scattering, and wave-like tunnelling between branches, on forces from r²SCAN+rVV10", "program": "Our DFT code, phono3py 4.13 and FourPhonon 1.3, with our own scripts for the force constants", "known_error": "In our test of r²SCAN near 300 K on 44 crystals that are bonded in three dimensions, it lay typically 13% above single crystals' measured values and 50% above polycrystals', and one in ten was off by a factor of 2."}, "notes": ["The crystal is taken as perfectly ordered, and any mixing of its elements on one kind of site, as in a solid solution, would usually lower the conductivity, and greatly if their masses differ widely.", "The conductivity is a mean over directions, for the perfect lattice as it is at 0 K, whether or not that survives to this temperature.", "The force constants were fitted to the forces in 108 randomly displaced supercells, with Born charges found by perturbation theory in our DFT code with r²SCAN.", "The strongest bonds set the cubic forces' share, which says little of a loosely held atom.", "The carriers' medians are weighted by the heat that each mode carries, and that of the free path needn't be the product of the other two. These medians follow whichever modes still carry the heat, so more scattering can raise them.", "Branches are counted from the lowest at each wavevector.", "The phonons' mesh has 3,969 wavevectors, and a listed mode's share of the heat is that of all its equivalent wavevectors together. The modes nearest Γ also stand for the longer waves that the mesh misses, so their shares, and those of the lowest frequencies, depend on the mesh. The four-phonon rates are sampled at random, so the lifetime and share of a mode that is scattered mostly that way can be far off.", "Tunnelling between branches is in the conductivity, and is left out of the shares of the heat and of the medians.", "The grains' walls are taken to scatter every phonon. The values by axis within one grain have the bulk crystal's tunnelling.", "The 4f levels of Nd, which scatter phonons and hold heat in a real crystal, are left out.", "Wavevectors q are in the reciprocal axes of the conventional cell.", "The vibrations are calculated without spin–orbit coupling, which can shift them with such heavy atoms.", "Our tests of these vibrations against measurement had no crystal with a partly filled 4f shell in the core.", "The remaining notes are on the crystal's structure and ground state.", "Nd is calculated as trivalent, with its 4f electrons held in the core, so their moment and levels are left out. Its PAW file is pslibrary's, regenerated with an added f projector that was set by agreement with VASP.", "The gap in r²SCAN+rVV10 is typically 20 to 30% too narrow, by our tests.", "The ground state's values with spin–orbit coupling are our DFT code's without it, plus the changes that VASP finds in r²SCAN, since our DFT code can't add it with our PAW files that hold 4f electrons in the core."], "structure": {"cell": {"a": 4.145, "c": 22.288}, "sites": [["Tl", "3a", 0, 0, 0], ["Nd", "3b", 0, 0, 0.5], ["S", "6c", 0, 0, 0.2358]], "relaxed_in": "r²SCAN+rVV10", "starting_structure": "a calculated one from the Materials Project"}, "values": {"conductivity_W_per_m_K": 2.0, "conductivity_by_axis_W_per_m_K": {"a": 2.3, "b": 2.3, "c": 1.4}, "isotopically_pure_conductivity_W_per_m_K": 2.0, "conductivity_in_100_nm_grains_W_per_m_K": 1.5, "conductivity_by_axis_within_one_100_nm_grain_W_per_m_K": {"a": 1.9, "b": 1.9, "c": 0.83}, "frequency_below_which_heat_is_carried_in_100_nm_grains_cm-1": {"50%": 85, "90%": 185}, "percent_of_heat_by_the_lowest_three_branches_in_100_nm_grains": 30, "lattice_thermal_diffusivity_mm2_per_s": 1.4, "isochoric_heat_capacity_MJ_per_m3_K": 1.43, "heat_carriers": {"median_free_path_nm": 10, "median_speed_km_per_s": 2.0, "median_lifetime_ps": 5.2, "percent_of_heat_capacity_that_carries_half_the_heat": 3.3}, "frequency_below_which_heat_is_carried_cm-1": {"50%": 66, "90%": 133}, "percent_of_heat_by_frequency_cm-1": {"0 to 20": 22, "20 to 40": 16, "40 to 60": 8, "60 to 80": 10, "80 to 100": 17, "100 to 120": 13, "120 to 140": 5, "140 to 160": 0, "160 to 180": 0, "180 to 200": 3, "over 200": 5}, "percent_of_heat_by_branch": {"1": 15, "2": 12, "3": 15, "4": 8, "5": 22, "6": 20, "7 to 12": 9}, "modes_that_carry_the_most_heat": [{"branch": 3, "at": "q = (0, 0, 1/3)", "equivalent_wavevectors": 2, "frequency_cm-1": 17, "speed_km_per_s": 3.5, "lifetime_ps": 140, "percent_of_heat": 3.6}, {"branch": 3, "at": "q = (1/21, 0, 0)", "equivalent_wavevectors": 6, "frequency_cm-1": 16, "speed_km_per_s": 3.5, "lifetime_ps": 45, "percent_of_heat": 2.8}, {"branch": 1, "at": "q = (0, 1/21, 1/3)", "equivalent_wavevectors": 6, "frequency_cm-1": 13, "speed_km_per_s": 1.9, "lifetime_ps": 140, "percent_of_heat": 2.6}, {"branch": 2, "at": "q = (1/21, 0, 1/3)", "equivalent_wavevectors": 6, "frequency_cm-1": 13, "speed_km_per_s": 2.0, "lifetime_ps": 120, "percent_of_heat": 2.3}, {"branch": 3, "at": "q = (0, 1/21, 1/3)", "equivalent_wavevectors": 6, "frequency_cm-1": 22, "speed_km_per_s": 3.2, "lifetime_ps": 35, "percent_of_heat": 1.8}, {"branch": 2, "at": "q = (1/21, 1/21, 1/3)", "equivalent_wavevectors": 12, "frequency_cm-1": 18, "speed_km_per_s": 2.0, "lifetime_ps": 44, "percent_of_heat": 1.4}, {"branch": 2, "at": "q = (1/21, 0, 0)", "equivalent_wavevectors": 6, "frequency_cm-1": 10, "speed_km_per_s": 2.2, "lifetime_ps": 53, "percent_of_heat": 1.3}, {"branch": 1, "at": "q = (1/21, 1/21, 1/3)", "equivalent_wavevectors": 12, "frequency_cm-1": 17, "speed_km_per_s": 1.8, "lifetime_ps": 52, "percent_of_heat": 1.3}], "heat_capacity_weighted_anharmonic_linewidth_percent_of_frequency": 3.9, "cubic_forces_at_classical_thermal_displacements_percent_of_harmonic": 21, "four_phonon_percent_of_heat_carrying_phonons_scattering": 19, "tunnelling_percent_of_conductivity": 4}, "ground_state": {"method": "r²SCAN+rVV10", "program": "our DFT code", "energy_above_hull_meV_per_atom": 0, "magnetic_order_without_4f_moments": "none"}, "notes_on_the_results": {"notes": ["The conductivity would be 29% higher without four-phonon scattering, and unchanged in the relaxation-time approximation.", "Our own correction for the longest sound waves, which phono3py's mesh samples poorly, gives 7% of the conductivity.", "Tunnelling isn't calculated again for the mean values without four-phonon scattering, with one isotope of each element and in grains, but is held at 0.09 W/(m K).", "By the fitted force constants, the lowest optical mode at Γ is 45 cm⁻¹, moving the atoms mostly perpendicular to c, with 50% of its kinetic energy on Tl, 39% on Nd and 11% on S; and the lowest mode of the waves that double the cell, at q = (0, 0, 3/2), is 32 cm⁻¹, moving the atoms mostly perpendicular to c, with 100% of its kinetic energy on Tl. Under 40 cm⁻¹ the fit can be off by tens of cm⁻¹, and can hide a weak instability.", "A separate calculation of its harmonic spectrum, by frozen waves, found no imaginary mode at its own wavevectors."]}, "run_times": {"this_property": ["Drawing of randomly displaced supercells: 1 s on 4 vCPUs (AMD EPYC).", "Our DFT code, r²SCAN+rVV10 single point, 68 runs: from 7 s (20 atoms, 18 k-points) to 24 s (32 atoms, 24 k-points) on 16 vCPUs (AMD EPYC), summing to 13 min.", "Our DFT code, r²SCAN+rVV10 single point, 44 runs: from 8 s (16 atoms, 2×2×2 k-mesh) to 25 s (28 atoms, 8 k-points) on 4 vCPUs (AMD EPYC), summing to 12 min.", "Our DFT code, r²SCAN DFPT permittivity and Born charges with their ground state (4 atoms, 196 k-points, 256-point k-mesh for the field's response in a reduced basis, 1,920-point k-mesh for the sum of the electric susceptibility): 2.4 min on 4 vCPUs (AMD EPYC).", "phono3py and FourPhonon, phonon Boltzmann transport with three-phonon scattering and randomly sampled four-phonon processes, after a fit of force constants to given forces (4 atoms, 3,969 three-phonon q-points): 3.2 min on 16 vCPUs (Intel Xeon).", "Together these used 5.4 vCPU-hours."]}}